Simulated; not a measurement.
{"formula": "Cs2AgInCl6", "space_group": "Fm-3m", "property": "an insulator's gap by GW with its levels iterated, and r²SCAN's screening held", "method": {"name": "evGW₀, starting from the crystal as relaxed in r²SCAN+rVV10", "program": "VASP 6.6.1; our DFT code", "as_run": ["evGW₀, by VASP on top of our DFT code's G₀W₀, on the structure that r²SCAN+rVV10 relaxed in our DFT code, without spin–orbit coupling or phonons. The levels in G are iterated, while the orbitals and the screening stay r²SCAN's."], "by_quantity": ["band gap, least direct gap: evGW₀"], "in_general": "The quasiparticle levels are put back into the Green's function until they reproduce themselves, while the orbitals and the screening stay r²SCAN's. That suits s and p semiconductors, and fails where r²SCAN's bands are poor. Spin–orbit coupling and phonons are left out. On nine simple solids it missed measured gaps, with phonons' effect removed, by 0.1 eV on average and 0.4 at worst. Those tests extrapolated the basis, where this calculation takes our DFT code's correction for it, and their errors needn't hold where compact d or f levels form a band edge. Our DFT code calculates the first step and VASP the further cycles. Our own scripts extrapolate the first step in k-points, apply our DFT code's correction for the incomplete basis, add the cycles' change, and interpolate onto denser bands."}, "notes": ["evGW₀, by VASP on top of our DFT code's G₀W₀, on the structure that r²SCAN+rVV10 relaxed in our DFT code, without spin–orbit coupling or phonons. The levels in G are iterated, while the orbitals and the screening stay r²SCAN's."], "caution": "Some of these results are doubtful; see the notes after them.", "values": {"band_gap_by_evGW₀_in_eV": 3.68, "least_direct_gap_by_evGW₀_in_eV": 3.68}, "structure": {"cell": {"a": 10.423}, "sites": [["Cs", "8c", 0.25, 0.25, 0.25], ["Ag", "4a", 0, 0, 0], ["In", "4b", 0.5, 0.5, 0.5], ["Cl", "24e", 0.2576, 0, 0]], "relaxed_in": "r²SCAN+rVV10", "starting_structure": "a measured one from the Crystallography Open Database"}, "notes_on_the_results": {"notes": ["Band gap by evGW₀: 3.68 eV, direct, at Γ. Other k-points, in another valley or along a flat band, lie so near an edge in energy that whether the gap is direct is too close to tell. Taken at face value, the valence band is 0.01 eV lower at X than at Γ.", "Between the two edge states r²SCAN gives a gap of 1.56 eV, one step of GW from it gives 3.36 and evGW₀ gives 3.68.", "One step keeps only the share Z of the correction, 0.77 at the top and 0.82 at the bottom.", "Convergence: the first step is our DFT code's, extrapolated in its k-mesh, and with that program's own correction for its incomplete basis, which VASP's cycles lack. What the cycles add to it is VASP's, on 8 k-points with the screening cut off at 100 eV. The numerical error is about ±0.29 eV, its largest part from the first step. That error's share from the basis isn't measured for this crystal, but is taken as 40% of G₀W₀'s correction for it, and at least 0.25 eV, with more for the cycles.", "The compact d levels of Ag converge very slowly with the basis in GW, so where they form a band edge, the gap rests on our DFT code's correction for that basis, and may be off by a few tenths of an eV. Spin–orbit coupling changes r²SCAN's gap by under 0.02 eV, which isn't included."], "on_the_method": {"caveats": ["The compact d levels of Ag converge very slowly with the basis in GW, so where they form a band edge, the gap rests on our DFT code's correction for that basis, and may be off by a few tenths of an eV.", "The numerical error is about ±0.29 eV, its largest part from the first step. That error's share from the basis isn't measured for this crystal, but is taken as 40% of G₀W₀'s correction for it, and at least 0.25 eV, with more for the cycles."], "uncertainty_of_the_calculation": {"band gap": "0.29 eV"}}}, "run_times": {"this_calculation": ["Our DFT code, G₀W₀@r²SCAN quasiparticle energies with their ground state, 2 runs (10 atoms, 689 bands, 100 eV screening cutoff): 14 s (2×2×2 k-mesh) and 15 s (16 k-points) on 4 vCPUs (Intel Xeon).", "Our DFT code, G₀W₀@r²SCAN quasiparticle energies without the basis correction, with their ground state (10 atoms, 16 k-points, 689 bands, 100 eV screening cutoff): 21 s on 4 vCPUs (AMD EPYC).", "Our DFT code, G₀W₀@r²SCAN quasiparticle energies with the basis correction, with their ground state (10 atoms, 16 k-points, 384 bands, 101 eV screening cutoff): 19 s on 4 vCPUs (AMD EPYC).", "Our DFT code, r²SCAN+rVV10 single point with band energies (10 atoms, 3×3×3 k-mesh, bands at 1 k-point): 13 s on 4 vCPUs (AMD EPYC).", "Our DFT code, r²SCAN single point, 2 runs (10 atoms): 6 s (3×3×3 k-mesh) and 8 s (5×5×5 k-mesh) on 4 vCPUs (Intel Xeon).", "Our DFT code, r²SCAN single point with band energies, 2 runs (10 atoms, 3×3×3 k-mesh): 5 s (bands at 2 k-points) and 8 s (bands at 20 k-points) on 4 vCPUs.", "Our DFT code, r²SCAN+SOC single point with band energies (10 atoms, 3×3×3 k-mesh, with a search for the band edges over many further k-points): 10 s on 16 vCPUs (Intel Xeon)."]}}